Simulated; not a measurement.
{"formula": "BaPd4As6", "space_group": "C2/c", "property": "band gap", "method": {"name": "HSE06, without phonons or spin–orbit coupling, but for the values that name the coupling", "program": "dft", "known_error": "In our tests on nine compounds of Pd, Pt or Ir without moments, none an oxide, fluoride or chloride, HSE06 missed the measured gap by 0.3 eV on average, either way."}, "notes": ["HSE06's band edges were sought on its k-mesh, at points where the ground state's bands lie at or near their edges, and where its own levels pointed to a narrower gap. So a place that symmetry doesn't fix is usually taken from those bands, and is only rough.", "The change that spin–orbit coupling makes to the gap is from HSE06 made self-consistent with it.", "Coordinates of k are in the reciprocal axes of the conventional cell."], "caution": "Some of these results are doubtful; see the notes after them.", "structure": {"cell": {"a": 8.779, "b": 8.402, "c": 12.02, "beta": 90.63}, "sites": [["Ba", "4e", 0, 0.1259, 0.25], ["Pd", "4a", 0, 0, 0], ["Pd", "4b", 0, 0.5, 0], ["Pd", "8f", 0.2057, 0.1994, 0.7504], ["As", "8f", 0.1153, 0.4743, 0.6918], ["As", "8f", 0.131, 0.2459, 0.9475], ["As", "8f", 0.2505, 0.3737, 0.4458]], "relaxed_in": "r²SCAN", "starting_structure": "a guess, made by putting other elements into another crystal's structure, and relaxing or resizing it with learned potentials"}, "values": {"band_gap_eV": 0.15, "gap_type": "indirect", "valence_top_at": "near k = (0.71, 0, −0.09)", "conduction_bottom_at": "near k = (0.5, 0, 0)", "least_direct_gap_eV": 0.22, "least_direct_gap_at": "near k = (0.62, 0, −0.05)", "band_gap_with_spin_orbit_eV": 0.16, "conduction_bottom_with_spin_orbit_at": "near k = (0.44, 0, 0.04)", "least_direct_gap_with_spin_orbit_eV": 0.22}, "ground_state": {"method": "r²SCAN", "program": "dft", "energy_above_hull_meV_per_atom": 0, "band_gap_eV": 0.0, "magnetic_order": "none"}, "notes_on_the_results": {"notes": ["At their nearest, the two edges' k-points lie 0.16 Å⁻¹ apart.", "In so narrow a gap the coupling may have inverted the bands, which this calculation doesn't check.", "The remaining notes are on the crystal's structure and ground state.", "The ground state's bands, in r²SCAN, touch or overlap only slightly, and that functional can close a real gap."]}, "run_times": {"this_property": ["HSE06 single point with band energies, 3 runs (22 atoms, 48 k-points): from 2.1 min (bands at 7 k-points) to 2.2 min (bands at 11 k-points) on 32 vCPUs (Intel Xeon), summing to 6.5 min.", "HSE06 single point with band energies, 10 runs (22 atoms): from 50 s (8 k-points, bands at 7 k-points) to 2.1 min (30 k-points, bands at 10 k-points) on 16 vCPUs (Intel Xeon), summing to 15 min.", "r²SCAN+SOC single point with band energies (22 atoms, 72 k-points, with a search for the band edges over many further k-points): 83 s on 16 vCPUs (Intel Xeon).", "HSE06+SOC single point with band energies, 3 runs (22 atoms, 30 k-points): from 53 min (bands at 5 k-points) to 62 min (bands at 9 k-points) on 8 vCPUs (Intel Xeon), summing to 2.9 h.", "Together these used 31 vCPU-hours."]}}